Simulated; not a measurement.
{"material": "amorphous SiO₂/largely crystalline HfO₂ with an oxide layer of 75% Ca and 25% V", "family": "dipole layers between amorphous silica and largely crystalline hafnia", "design": {"dopant": "Ca", "codopant": "V", "share": 25}, "added_cations_1e14_per_cm2": {"Ca": 5.44, "V": 1.81}, "method": "Learned potentials made this structure. NEP89 quenched the two films, and PET-MAD relaxed them, and then, with every mass set to 25 u, melted the middle of the stack at 5000 K, held it at 3200 K for 4.5 ps, cooled it to 1400 K in 9 ps and then to 100 K, and relaxed it. r²SCAN at 500 eV (PAW, Γ point, dipole correction) then relaxed it for up to 12 steps, towards 0.12 eV/Å. Atoms tagged 0 stayed where the potentials put them, and those tagged 2 moved as one body. The undoped stacks' and crystalline oxides' values were calculated beforehand in the DFT code, with the same PAW files. A threshold shift is the vacuum step of a blank, which is the same stack with a layer of HfO₂, less this stack's.", "check_against_measurements": "This method missed its check: for six elements, differences between mean shifts were 0.32 V off, where 0.25 was allowed and predicting no change gives 0.44. That supports a large change's direction, and not its size. The other quantities are unchecked. No measured shift was compared for Ca. No measured shift was compared for V.", "limits": "There is no silicon channel, gate metal or fixed charge, and the layer was put at the interface by hand. The potentials have no explicit long-range electrostatics. PET-MAD's energies favour large dipoles more than r²SCAN's do, so it probably exaggerates differences between layers. The slab's free faces can set its gap. The melt's height is fixed by an assumed volume for each oxide, which the added thickness mostly repeats.", "note": "This is one small glass. Its step scatters from glass to glass by 0.6 to 1.2 V, depending on the layer, so only the mean of many is a prediction. A state's shares are as the DFT code divides it among the atoms, and another division would give other shares.", "zero_of_the_shifts": "The blank only adds HfO₂ to HfO₂, which should shift nothing, yet its vacuum step lies 0.26 ± 0.05 V from that of the stack with no layer, for an unknown cause. So the zero of these shifts is unsure by about that much, and those from the blank were mostly more negative than the measured ones.", "threshold_shift_of_all_cells_V": {"mean": -0.585, "standard_error": 0.078, "cells": 127, "mean_from_the_stack_with_no_layer": -0.326}, "r2SCAN": {"vacuum_step_hafnia_less_silica_eV": -0.763, "slab_gap_eV": 1.946, "highest_filled_state_shares": {"Si": 0.03, "O": 0.94, "Hf": 0.0, "Ca": 0.02, "V": 0.01}, "lowest_empty_state_shares": {"Si": 0.0, "O": 0.27, "Hf": 0.02, "Ca": 0.01, "V": 0.7}, "threshold_shift_V": -1.154, "largest_force_left_eV_per_angstrom": 0.865, "dopants": {"Ca": {"effective_coordination_number": 4.86, "oxygen_bond_angstrom": 2.369, "share_of_its_oxygens_on_Si": 0.52, "share_of_its_oxygens_on_Hf": 0.48}, "V": {"effective_coordination_number": 4.11, "oxygen_bond_angstrom": 1.74, "share_of_its_oxygens_on_Si": 0.25, "share_of_its_oxygens_on_Hf": 0.38}}, "Si_O_Si_bridges": 41, "oxygens_on_one_Si": 14, "O_O_bonds": 0}, "structure_from_the_learned_potentials": {"cell_angstrom": [10.5, 10.5, 29.0], "elements": "Si Si O O Si O Si O O O O O Si O O O Si O O O O Si O O Si O O O O O Si O O O O O O Si O O Si O O O Si O O O O O O Si O Si O O O Si O Si Si O Si Si Si Si Si O Si O Si O O O O Hf O Hf O O Hf O O Hf Hf Hf O Hf Hf O Hf O O O O O O O O Hf Hf O O O Hf Hf O Hf O O O O O Hf O O Hf Hf O O O Hf O O O O O Hf O O O Hf Hf O O O O Hf Hf Hf O O O O O O O O O Ca Ca O O O O Ca Ca O Ca V Ca O V", "tags": "1110110010101001010011110011100110001110111001110010000001111010000001102221222211111211211112222121222122122211211222111121112111222122112121211111111111111111111", "positions_angstrom": [[9.474, 6.847, 11.49], [1.519, 5.332, 10.656], [9.404, 7.665, 10.08], [8.092, 8.083, 7.792], [0.279, 3.179, 9.044], [9.601, 8.05, 15.371], [3.524, 4.917, 7.817], [3.116, 3.634, 6.873], [1.32, 10.158, 11.965], [4.098, 6.416, 5.326], [1.962, 3.941, 11.369], [0.769, 2.7, 5.896], [0.662, 0.184, 13.316], [2.774, 8.664, 6.295], [2.64, 6.227, 7.458], [7.742, 1.404, 9.666], [5.498, 5.743, 5.958], [0.775, 4.738, 9.311], [1.29, 6.825, 5.37], [4.812, 10.078, 5.89], [4.129, 10.048, 10.904], [4.489, 5.949, 11.32], [2.915, 6.262, 10.569], [3.226, 1.854, 10.63], [6.309, 0.128, 6.084], [5.06, 5.32, 7.464], [9.713, 5.604, 14.459], [4.519, 10.018, 15.688], [3.537, 4.207, 9.259], [6.863, 2.955, 7.527], [2.055, 2.389, 6.852], [5.134, 1.692, 9.247], [0.576, 1.828, 13.561], [10.346, 6.828, 7.711], [1.585, 2.335, 8.411], [8.13, 5.674, 8.805], [9.721, 10.102, 13.772], [8.318, 2.533, 10.666], [4.432, 4.313, 11.631], [6.619, 6.899, 5.902], [9.296, 9.71, 15.317], [9.922, 2.746, 10.366], [7.275, 6.724, 14.367], [3.594, 10.123, 8.325], [2.75, 7.057, 6.064], [8.35, 5.68, 11.391], [5.848, 6.021, 10.368], [1.913, 10.49, 14.42], [6.418, 1.572, 5.324], [9.166, 7.465, 5.47], [7.242, 3.712, 10.263], [3.431, 10.082, 6.718], [10.021, 4.987, 5.959], [7.791, 7.989, 6.184], [2.642, 0.963, 6.354], [6.151, 4.342, 5.35], [6.517, 0.387, 7.669], [3.519, 9.098, 16.563], [0.518, 6.264, 11.512], [4.025, 0.58, 9.71], [3.387, 3.465, 10.688], [9.66, 3.036, 7.88], [7.308, 5.314, 10.186], [9.029, 7.041, 8.631], [10.364, 6.546, 6.1], [6.956, 3.012, 5.894], [6.589, 1.735, 8.554], [8.534, 3.008, 5.497], [9.867, 3.431, 6.305], [7.775, 9.85, 15.702], [8.919, 6.954, 14.307], [7.341, 9.453, 5.631], [6.013, 7.27, 23.669], [8.406, 9.019, 21.662], [3.206, 0.27, 23.617], [2.982, 1.973, 19.433], [5.684, 2.02, 21.858], [9.823, 0.266, 22.148], [6.013, 0.27, 23.67], [3.156, 9.021, 21.66], [0.428, 0.2, 18.245], [4.015, 2.734, 17.674], [4.496, 5.475, 14.724], [8.348, 1.76, 19.545], [3.533, 4.2, 16.25], [7.157, 9.019, 23.247], [7.427, 0.013, 18.962], [5.594, 3.758, 18.476], [4.571, 7.27, 22.143], [1.995, 7.291, 19.123], [3.113, 9.113, 19.499], [1.911, 4.914, 17.14], [6.955, 2.428, 18.319], [5.684, 5.519, 21.857], [3.155, 2.021, 21.66], [0.764, 0.267, 23.673], [3.155, 5.523, 21.661], [6.781, 4.242, 13.867], [8.454, 3.771, 23.622], [8.626, 5.675, 19.477], [1.909, 5.517, 23.248], [6.013, 3.771, 23.671], [0.434, 9.018, 21.86], [10.389, 0.142, 16.172], [7.158, 5.519, 23.248], [1.909, 2.018, 23.248], [4.255, 5.46, 18.055], [7.158, 2.019, 23.248], [0.763, 3.768, 23.676], [3.204, 3.77, 23.616], [7.443, 7.562, 18.835], [4.407, 7.253, 20.041], [8.405, 2.021, 21.663], [5.617, 7.049, 18.342], [9.742, 1.907, 18.176], [3.205, 7.27, 23.619], [9.821, 7.268, 22.148], [4.572, 3.771, 22.144], [1.811, 0.242, 19.747], [9.343, 3.776, 19.93], [4.358, 3.637, 20.066], [2.829, 5.563, 19.509], [0.433, 5.518, 21.861], [9.797, 5.443, 17.885], [10.041, 8.924, 18.139], [9.652, 7.236, 20.138], [0.433, 2.018, 21.863], [1.367, 1.661, 15.57], [1.701, 1.827, 17.648], [0.108, 3.152, 15.973], [0.765, 7.268, 23.672], [1.91, 9.016, 23.247], [9.821, 3.767, 22.149], [5.413, 1.778, 13.125], [8.454, 7.27, 23.622], [8.455, 0.268, 23.62], [8.188, 2.336, 12.269], [8.62, 8.996, 19.508], [4.573, 0.271, 22.145], [0.308, 3.7, 17.928], [5.684, 9.021, 21.857], [9.72, 0.241, 20.073], [8.405, 5.522, 21.663], [1.752, 3.784, 19.51], [4.507, 8.75, 17.935], [9.196, 7.662, 12.818], [6.685, 5.284, 19.086], [4.441, 7.125, 12.389], [4.282, 0.358, 19.926], [5.1, 8.044, 14.451], [9.583, 3.504, 14.052], [2.272, 9.643, 17.506], [7.434, 1.964, 14.928], [3.1, 7.774, 15.781], [5.976, 6.75, 16.394], [2.662, 8.486, 11.448], [3.318, 1.108, 12.942], [2.954, 2.784, 15.025], [0.785, 7.182, 16.986], [6.832, 2.521, 13.518], [6.392, 0.55, 16.805], [5.831, 4.148, 16.371], [6.11, 5.404, 15.189]]}, "structure_after_r2SCAN": {"cell_angstrom": [10.5, 10.5, 29.0], "elements": "Si Si O O Si O Si O O O O O Si O O O Si O O O O Si O O Si O O O O O Si O O O O O O Si O O Si O O O Si O O O O O O Si O Si O O O Si O Si Si O Si Si Si Si Si O Si O Si O O O O Hf O Hf O O Hf O O Hf Hf Hf O Hf Hf O Hf O O O O O O O O Hf Hf O O O Hf Hf O Hf O O O O O Hf O O Hf Hf O O O Hf O O O O O Hf O O O Hf Hf O O O O Hf Hf Hf O O O O O O O O O Ca Ca O O O O Ca Ca O Ca V Ca O V", "tags": "1110110010101001010011110011100110001110111001110010000001111010000001102221222211111211211112222121222122122211211222111121112111222122112121211111111111111111111", "positions_angstrom": [[9.61, 6.825, 11.446], [1.624, 5.308, 10.601], [9.385, 7.68, 10.078], [8.092, 8.083, 7.792], [0.307, 3.181, 9.02], [10.246, 7.352, 15.356], [3.524, 4.917, 7.817], [3.116, 3.634, 6.873], [1.152, 9.644, 11.64], [4.098, 6.416, 5.326], [1.978, 3.892, 11.322], [0.769, 2.7, 5.896], [1.061, -0.324, 13.124], [2.774, 8.664, 6.295], [2.64, 6.227, 7.458], [7.809, 1.348, 9.572], [5.498, 5.743, 5.958], [0.827, 4.733, 9.27], [1.29, 6.825, 5.37], [4.812, 10.078, 5.89], [4.222, 9.996, 10.924], [4.596, 5.708, 11.327], [3.075, 6.17, 10.608], [3.175, 1.744, 10.559], [6.309, 0.128, 6.084], [5.06, 5.32, 7.464], [10.338, 5.106, 14.052], [5.185, 9.035, 15.79], [3.552, 4.157, 9.236], [6.863, 2.955, 7.527], [2.055, 2.389, 6.852], [5.163, 1.659, 9.302], [1.169, 1.292, 13.478], [10.346, 6.828, 7.711], [1.585, 2.335, 8.411], [8.13, 5.674, 8.805], [10.294, 9.654, 14.004], [8.47, 2.339, 10.652], [4.467, 4.075, 11.598], [6.619, 6.899, 5.902], [10.067, 9.011, 15.467], [10.043, 2.66, 10.342], [7.869, 6.049, 14.449], [3.594, 10.123, 8.325], [2.75, 7.057, 6.064], [8.494, 5.649, 11.363], [5.943, 5.809, 10.388], [2.524, 9.834, 13.906], [6.418, 1.572, 5.324], [9.166, 7.465, 5.47], [7.443, 3.601, 10.41], [3.431, 10.082, 6.718], [10.021, 4.987, 5.959], [7.791, 7.989, 6.184], [2.642, 0.963, 6.354], [6.151, 4.342, 5.35], [6.517, 0.387, 7.669], [4.258, 8.129, 16.728], [0.665, 6.32, 11.372], [4.046, 0.502, 9.708], [3.369, 3.348, 10.627], [9.66, 3.036, 7.88], [7.443, 5.2, 10.217], [9.029, 7.041, 8.631], [10.364, 6.546, 6.1], [6.956, 3.012, 5.894], [6.589, 1.735, 8.554], [8.534, 3.008, 5.497], [9.867, 3.431, 6.305], [8.7, 9.264, 16.16], [9.473, 6.405, 14.228], [7.341, 9.453, 5.631], [6.814, 6.332, 23.736], [9.206, 8.081, 21.729], [4.006, -0.669, 23.683], [3.772, 1.077, 19.485], [6.485, 1.082, 21.925], [10.623, -0.672, 22.214], [6.813, -0.668, 23.736], [3.956, 8.083, 21.726], [1.236, -0.69, 18.307], [4.785, 1.816, 17.708], [5.272, 4.618, 14.727], [9.114, 0.811, 19.614], [4.295, 3.328, 16.319], [7.957, 8.081, 23.313], [8.14, -0.919, 19.209], [6.378, 2.833, 18.509], [5.372, 6.332, 22.209], [2.77, 6.36, 19.228], [3.896, 8.212, 19.608], [2.665, 4.002, 17.211], [7.711, 1.474, 18.385], [6.485, 4.581, 21.924], [3.956, 1.083, 21.727], [1.564, -0.672, 23.739], [3.956, 4.585, 21.727], [7.843, 3.473, 14.232], [9.254, 2.833, 23.688], [9.405, 4.752, 19.546], [2.709, 4.579, 23.314], [6.813, 2.833, 23.738], [1.234, 8.08, 21.926], [11.396, -0.812, 16.212], [7.959, 4.581, 23.314], [2.709, 1.079, 23.314], [5.008, 4.545, 18.151], [7.958, 1.081, 23.314], [1.564, 2.83, 23.742], [4.004, 2.832, 23.682], [8.245, 6.623, 18.896], [5.181, 6.323, 20.129], [9.206, 1.083, 21.73], [6.4, 6.11, 18.478], [10.489, 0.973, 18.206], [4.006, 6.332, 23.685], [10.621, 6.329, 22.214], [5.373, 2.833, 22.21], [2.598, -0.617, 19.82], [10.156, 2.853, 19.971], [5.158, 2.695, 20.121], [3.6, 4.636, 19.602], [1.234, 4.58, 21.927], [10.537, 4.526, 17.922], [10.825, 8.039, 18.186], [10.444, 6.307, 20.195], [1.233, 1.08, 21.929], [1.98, 0.854, 15.527], [2.44, 0.955, 17.604], [0.756, 2.324, 15.975], [1.565, 6.329, 23.739], [2.71, 8.078, 23.313], [10.622, 2.829, 22.215], [5.768, 1.746, 12.956], [9.255, 6.332, 23.689], [9.255, -0.67, 23.687], [8.524, 1.792, 12.179], [9.409, 8.074, 19.569], [5.373, -0.667, 22.211], [1.061, 2.765, 17.99], [6.484, 8.082, 21.923], [10.52, -0.681, 20.124], [9.206, 4.584, 21.729], [2.533, 2.84, 19.566], [5.286, 7.815, 18.048], [9.418, 7.41, 12.914], [7.464, 4.348, 19.167], [4.635, 6.772, 12.499], [5.075, -0.571, 19.972], [5.579, 7.147, 14.477], [10.241, 2.983, 14.002], [3.047, 8.71, 17.667], [7.508, 0.826, 14.764], [3.744, 6.811, 15.984], [6.675, 5.912, 16.512], [2.905, 8.346, 11.781], [3.702, 1.04, 12.828], [3.586, 1.994, 15.057], [1.558, 6.323, 17.116], [7.296, 1.884, 13.541], [6.969, -0.424, 17.043], [6.531, 3.323, 16.463], [6.859, 4.635, 15.297]]}, "run_times": ["melt and quench of 2 cells with the learned potential PET-MAD, 64 runs (163 atoms): 2,409 to 5,309 s each on 4 vCPUs (AMD EPYC, Intel Xeon).", "r²SCAN relaxation, 127 runs (163 atoms): 123 to 1,104 s each on 16 vCPUs (AMD EPYC, Intel Xeon).", "HSE06 single point, 4 runs (163 atoms): 705 to 958 s each on 16 vCPUs (AMD EPYC, Intel Xeon)."]}